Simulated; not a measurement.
{"formula": "CaYCu4", "space_group": "Imm2", "property": "orbital make-up of the electronic states", "method": {"name": "r²SCAN, with Löwdin's projections of the states", "program": "our DFT code", "known_error": "In our tests on 61 crystals, our DFT code and VASP agreed within 0.05 eV on a centre and 1 point on a share nine times in ten, but another choice of orbitals often changes a share by 10 to 60% of itself, and typically moves a centre by 0.1 eV, or by 0.3 for an early metal's d and 0.7 for a metal's p."}, "notes": ["Our DFT code projects the states on free atoms' orbitals, made orthogonal by Löwdin's method, and our own script averages over energy, so counts and shares are approximate.", "A shell's centre is the mean energy of the middle 80% of its filled states, over all its element's atoms, and its marks are the means around their 10% and 90% points. Its count includes its share of the bonds, so a formally empty shell has one too.", "Energies are from the Fermi level, and states are counted down to −12 eV, or −17 for Y 4d. A shell may have gaps between its marks, so its centre is a mean and needn't be a level. Weight in a distant band can pull a mark far out, and the centre too.", "Densities of states are of both spins, and are converged to about 5%, except beside narrow peaks and in dips. Those at the Fermi level are averaged over about 0.1 eV, so beside a steep edge they take in its tail.", "The empty d shell of Ca is projected on for the shares, and not for the counts.", "The d shells of Ca and Y are wide enough to take in part of the neighbours' states, so their weight in the filled states and at the Fermi level can be too high."], "caution": "Some of these results are doubtful; see the notes after them.", "structure": {"cell": {"a": 4.255, "b": 6.962, "c": 7.258}, "sites": [["Ca", "2a", 0, 0, 0], ["Y", "2b", 0, 0.5, 0.0931], ["Cu", "4d", 0, 0.1871, 0.3851], ["Cu", "4d", 0, 0.3052, 0.7124]], "relaxed_in": "r²SCAN", "starting_structure": "a calculated one, made by putting other elements into a structure from the Materials Project or the Crystallography Open Database and relaxing it with the learned potential PET-OMat"}, "values": {"filled_shells": {"Y 4d": {"electrons_per_atom": 2.3, "centre_eV": -2.37, "lower_mark_eV": -4.7, "upper_mark_eV": -0.3}, "Cu 3d": {"electrons_per_atom": 9.8, "centre_eV": -3.14, "lower_mark_eV": -3.9, "upper_mark_eV": -2.3}}, "states_at_the_fermi_level_per_eV_per_atom": 0.52, "mean_states_per_eV_per_atom_in_ranges_from_the_fermi_level": {"−1.5 to 0 eV": 0.38, "−0.3 to 0 eV": 0.45, "0 to 0.3 eV": 0.62, "0 to 1.5 eV": 0.62}, "shares_at_the_fermi_level_percent": {"Y 4d": 33, "Ca 3d": 14, "Cu 3d": 9, "the rest": 45}, "states_at_the_fermi_level_per_eV_per_atom_of_its_element": {"Ca 3d": 0.43, "Y 4d": 1.03, "Cu 3d": 0.07}}, "ground_state": {"method": "r²SCAN", "program": "our DFT code", "energy_above_hull_meV_per_atom": 22, "magnetic_order": "none"}, "notes_on_the_results": {"notes": ["Within 1.5 eV of the Fermi level the density of states, per eV and atom and averaged over about 0.1 eV, is highest (0.72) at +0.35 eV. Within 1.5 eV of the Fermi level it is lowest (0.29) at −0.65 eV.", "The rest of the states lies in shells that aren't named, such as most elements' outer s, or in no orbital, as between the atoms. At the Fermi level it is so large that the named shells are a poor description. Most metals' empty p shells aren't projected on, so their neighbours' counts and shares take in part of that weight."]}, "run_times": {"this_property": ["Our DFT code, r²SCAN single point with density of states, 2 runs (6 atoms, 10×10×10 k-mesh, 18×18×18 k-mesh for the density of states): 56 to 60 s each on 16 vCPUs (AMD EPYC).", "Of these, the runs added for the analysis of the shells (methods run: r²SCAN) used 16 vCPU-minutes.", "Of these, the runs added for the analysis of the Fermi level (methods run: r²SCAN) used 15 vCPU-minutes.", "A calculation may also rest on runs that weren't added for it."]}}